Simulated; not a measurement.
{"formula": "Pt5In3", "space_group": "Cmmm", "property": "relaxed structure and formation energy", "method": {"name": "r²SCAN", "program": "our DFT code", "known_error": "On alloys and other crystals with few anions or none in our tests, it missed measured formation enthalpies by 0.05 eV per atom and volumes by 1.5% on average. Its competing phases and elements may have used any of our builds. Put on one zero, their energies agreed within 0.13 meV per atom in nine of ten, but about one magnetic run in fifty ended in another state."}, "notes": ["A learned potential took the relaxation's first steps, and DFT finished it. No distortion of lower symmetry was looked for, except any that an order of spins or orbitals brings, so the crystal may be unstable against one.", "The values with spin–orbit coupling rest on a further run, with no atom moved. All the others leave it out. In our tests on six compounds, our DFT code and VASP differed by 0.01 eV per atom on average in the coupling's effect on the formation energy.", "The hull is built from a list of measured and predicted phases of these elements, in the same method. Most of those were relaxed by a learned potential and then loosely by DFT, which in a few left the potential's cell as it was.", "In our tests the cohesive energies of 22 transition metals missed by 0.4 eV per atom on average, and a compound carries its elements' errors in proportion.", "The states at the Fermi level are averaged over about 0.1 eV.", "A label such as Pt1 counts that element's sites, in the structure's order.", "The formation energy is relative to fcc Pt and tetragonal In."], "structure": {"cell": {"a": 7.848, "b": 8.245, "c": 4.175}, "sites": [["Pt", "2a", 0, 0, 0], ["Pt", "4e", 0.25, 0.25, 0], ["Pt", "4h", 0.2758, 0, 0.5], ["In", "2b", 0.5, 0, 0], ["In", "4j", 0, 0.2193, 0.5]], "relaxed_in": "r²SCAN", "before_relaxation": {"source": "a calculated one from the Alexandria database", "space_group": "Cmmm", "cell": {"a": 7.924, "b": 8.307, "c": 4.211}, "sites": [["Pt", "2a", 0, 0, 0], ["Pt", "4e", 0.25, 0.25, 0], ["Pt", "4h", 0.275, 0, 0.5], ["In", "2b", 0.5, 0, 0], ["In", "4j", 0, 0.2198, 0.5]]}}, "values": {"formation_energy_eV_per_atom": -0.506, "energy_above_hull_meV_per_atom": 52, "cohesive_energy_eV_per_atom": 4.96, "band_gap_eV": 0.0, "states_at_fermi_level_per_eV_per_atom": 0.31, "unenhanced_sommerfeld_coefficient_mJ_per_K2_per_mol_of_atoms": 0.73, "density_g_per_cm3": 16.22, "volume_Å3_per_atom": 16.89, "magnetic_order": "none", "formation_energy_with_spin_orbit_eV_per_atom": -0.464, "band_gap_with_spin_orbit_eV": 0.0, "states_at_fermi_level_with_spin_orbit_per_eV_per_atom": 0.33, "dimensions_of_bonding": 3, "is_polar": false, "nearest_neighbours_Å": {"Pt–In": 2.73, "Pt–Pt": 2.85}, "neighbours": {"Pt1": "4 In at 2.76 Å and 8 Pt (4 at 2.85 and 4 at 3.01 Å) [cuboctahedron]", "Pt2": "6 Pt (2 at 2.85 and 4 at 2.94 Å) and 6 In (2 at 2.85 and 4 at 2.88 Å) [cuboctahedron]", "Pt3": "6 In (2 at 2.73, 2 at 2.82 and 2 at 2.91 Å) and 6 Pt (4 at 2.94 and 2 at 3.01 Å) [cuboctahedron]", "In1": "8 Pt (4 at 2.73 and 4 at 2.85 Å) and 4 In at 3.12 Å [cuboctahedron]", "In2": "10 Pt at 2.76 to 2.91 Å and 2 In at 3.12 Å [cuboctahedron]"}, "lowest_mixture_of_other_formulas": [{"formula": "Pt3In2", "space_group": "P6_3/mmc", "share_of_atoms": 0.833, "formation_energy_eV_per_atom": -0.583, "structure_is_from": "the Materials Project"}, {"formula": "Pt3In", "space_group": "Pm-3m", "share_of_atoms": 0.167, "formation_energy_eV_per_atom": -0.433, "structure_is_from": "the Materials Project"}], "energy_above_that_mixture_meV_per_atom": 52}, "notes_on_the_results": {"notes": ["Learned potentials relaxed some other structures of this formula and put them higher, and DFT didn't calculate them, so one may still be lower. The nearest are in space groups Pbam and P-6m2, and are estimated to lie about 5 and 135 meV per atom higher.", "The relaxed crystal is itself among the listed phases, one built by analogy with a form of Pt₅Ga₃.", "No lower state came from starting with parallel spins."]}, "run_times": {"relaxation_and_ground_state": ["The learned potential PET-MAD, first guess at the structure, which DFT may not use (8 atoms): 9 s on 4 vCPUs (Intel Xeon).", "Our DFT code, r²SCAN single point, 5 runs (8 atoms): from 7 s (216 k-points, light settings) to 19 s (700 k-points) on 4 vCPUs (AMD EPYC), summing to 63 s.", "Our DFT code, r²SCAN relaxation, 2 runs (8 atoms): 12 s (300 k-points, 6 steps) and 13 s (700 k-points, 5 steps) on 16 vCPUs (AMD EPYC).", "Our DFT code, r²SCAN single point with band energies (8 atoms, 336 k-points, bands at 274 k-points): 12 s on 16 vCPUs (AMD EPYC).", "Our DFT code, r²SCAN single point with density of states (8 atoms, 128 k-points, 1,024-point k-mesh for the density of states): 19 s on 4 vCPUs (AMD EPYC).", "Our DFT code, r²SCAN+SOC single point with density of states (8 atoms, 128 k-points, 1,024-point k-mesh for the density of states): 19 s on 16 vCPUs (AMD EPYC).", "Together these used 21 vCPU-minutes."]}}